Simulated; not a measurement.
{"formula": "HfTiS6", "space_group": "Pm", "property": "Seebeck coefficient against doping and temperature", "of": {"carriers": "holes"}, "method": {"name": "Boltzmann equation at a constant relaxation time, on r²SCAN's bands with spin–orbit coupling and without rVV10", "program": "The DFT code and BoltzTraP2 26.3.1", "known_error": "In our tests on 18 doped crystals with gaps under 1 eV in r²SCAN, it missed 76 measured coefficients by 24 μV/K in the median, and nine in ten by under 100. Our checks add no k-points between the lines that a note describes, so a value can occasionally be off by several times what they show, above all where many bands cross near an edge, as in a supercell."}, "notes": ["Each mass is that of one parabolic band with as many holes and the same conductivity or Seebeck coefficient. Those are of the holes alone, and count the undoped crystal's own among them.", "While one sign of carrier conducts, the coefficient depends on how the relaxation time changes with energy, and not on its length. The second set of values has scattering in proportion to the density of states, which in doped crystals missed measurements by more, nearly always falling short, and sometimes had the wrong sign.", "Doping only moves the Fermi level in the static crystal's bands, which is crude at 10²¹ per cm³. Phonon drag and polarons are left out, and whether the crystal can be so doped or so heated isn't calculated."], "caution": "Some of these results are doubtful; see the notes after them.", "values": {"net_doping_per_cm3": [1e+18, 1e+19, 1e+20, 1e+21], "seebeck_coefficient_microvolt_per_K": {"300 K": [564, 367, 183, 67], "600 K": [666, 472, 280, 117], "900 K": [237, 506, 336, 157]}, "seebeck_coefficient_with_scattering_by_density_of_states_microvolt_per_K": {"300 K": [502, 306, 125, 39], "600 K": [596, 403, 212, 68], "900 K": [102, 428, 268, 99]}, "seebeck_coefficient_by_axis_microvolt_per_K": {"best conducting": {"300 K": [534, 336, 145, 75], "600 K": [706, 514, 318, 132], "900 K": [154, 525, 364, 174]}, "second": {"300 K": [613, 417, 233, 45], "600 K": [616, 419, 226, 74], "900 K": [439, 462, 276, 100]}, "third": {"300 K": [574, 380, 206, 60], "600 K": [686, 490, 297, 143], "900 K": [508, 558, 373, 203]}}, "conductivity_over_relaxation_time_1e18_per_ohm_m_s": {"300 K": [0.031, 0.31, 2.9, 24], "600 K": [0.027, 0.26, 2.6, 23], "900 K": [0.071, 0.25, 2.3, 21]}, "conductivity_over_relaxation_time_by_axis_1e18_per_ohm_m_s": {"best conducting": {"300 K": [0.057, 0.56, 4.9, 51], "600 K": [0.043, 0.43, 4.4, 49], "900 K": [0.15, 0.47, 4.6, 46]}, "second": {"300 K": [0.034, 0.34, 3.7, 19], "600 K": [0.035, 0.35, 3.2, 18], "900 K": [0.056, 0.24, 2.2, 15]}, "third": {"300 K": [0.002, 0.02, 0.19, 1.8], "600 K": [0.0019, 0.019, 0.19, 1.8], "900 K": [0.0047, 0.02, 0.2, 2.0]}}, "undoped_seebeck_coefficient_microvolt_per_K": {"600 K": 47, "900 K": 50}, "undoped_seebeck_coefficient_with_scattering_by_density_of_states_microvolt_per_K": {"600 K": -57, "900 K": -76}, "undoped_seebeck_coefficient_by_axis_microvolt_per_K": {"best conducting": {"600 K": -148, "900 K": -48}, "second": {"600 K": 492, "900 K": 342}, "third": {"600 K": 282, "900 K": 396}}, "undoped_conductivity_over_relaxation_time_1e18_per_ohm_m_s": {"600 K": 0.0024, "900 K": 0.066}, "undoped_conductivity_over_relaxation_time_by_axis_1e18_per_ohm_m_s": {"best conducting": {"600 K": 0.005, "900 K": 0.15}, "second": {"600 K": 0.0021, "900 K": 0.045}, "third": {"600 K": 0.00015, "900 K": 0.0038}}, "undoped_carriers_of_each_sign_per_cm3": {"600 K": 4.7e+16, "900 K": 1.5e+18}, "fermi_level_below_the_valence_band_top_eV": {"300 K": [-0.1, -0.04, 0.03, 0.17], "600 K": [-0.27, -0.15, -0.02, 0.15], "900 K": [-0.41, -0.28, -0.1, 0.12]}, "conductivity_mass_in_electron_masses": {"300 K": [0.91, 0.92, 0.96, 1.2], "600 K": [1.1, 1.1, 1.1, 1.2], "900 K": [1.2, 1.2, 1.2, 1.3]}, "seebeck_mass_in_electron_masses": {"300 K": [1.7, 1.7, 1.8, 2.3], "600 K": [2.0, 2.0, 2.0, 2.2], "900 K": [2.1, 2.1, 2.1, 2.2]}, "highest_power_factor_over_relaxation_time_1e10_W_per_m_K2_s": {"300 K": 11, "600 K": 32, "900 K": 52}, "doping_at_that_power_factor_per_cm3": {"300 K": 5e+20, "600 K": 7e+20, "900 K": 1e+21}, "seebeck_coefficient_at_that_power_factor_microvolt_per_K": {"300 K": 92, "600 K": 136, "900 K": 157}, "with_a_coefficient_of_at_least_100_microvolt_per_K": {"highest_power_factor_over_relaxation_time_1e10_W_per_m_K2_s": {"300 K": 11}, "doping_at_that_power_factor_per_cm3": {"300 K": 4e+20}, "seebeck_coefficient_at_that_power_factor_microvolt_per_K": {"300 K": 103}}, "gap_of_these_bands_eV": 0.85}, "structure": {"cell": {"a": 5.057, "b": 3.504, "c": 8.9, "beta": 97.42}, "sites": [["Hf", "1a", 0, 0, 0], ["Ti", "1b", 0.4307, 0.5, 0.693], ["S", "1a", 0.1906, 0, 0.5274], ["S", "1a", 0.4762, 0, 0.8937], ["S", "1a", 0.5918, 0, 0.525], ["S", "1b", 0.2493, 0.5, 0.1775], ["S", "1b", 0.8384, 0.5, 0.1812], ["S", "1b", 0.952, 0.5, 0.7899]], "relaxed_in": "r²SCAN+rVV10", "starting_structure": "a calculated one from the Open Quantum Materials Database"}, "ground_state": {"method": "r²SCAN+rVV10", "program": "dft", "energy_above_hull_meV_per_atom": 11, "magnetic_order": "none"}, "notes_on_the_results": {"notes": ["The undoped crystal's own electrons and holes change the coefficient by 10 μV/K or more up to 10¹⁹ per cm³ at 900 K, and the second set's often at heavier doping and lower temperature too. Those values hang on the gap, and on giving electrons and holes the same relaxation time. r²SCAN usually makes a gap too narrow. HSE06 gives these bands a gap of 1.46 eV.", "The bands have a gap of 0.85 eV, against a gap of 0.86 eV without spin–orbit coupling.", "Within 0.3 eV of their top, the valence bands have maxima at Γ (one valley), at a point near k = (0.18, 0, −0.02) (2 valleys, 0.06 eV lower), at a point near k = (0.08, 0, 0.1) (2 valleys, 0.14 eV lower) and at Γ (one valley, 0.27 eV lower). Here k is in the reciprocal axes of the conventional cell. Valleys with a barrier of under 15 meV between them count as one. Where two bands cross, the interpolation can make the crossing look like a valley.", "The sums count the calculated bands' states within 1.2 eV of the band edges, with BoltzTraP2's limit on the Fermi function's argument (fd._FD_XMAX) set to 60. For the second set, our script finds the mean squared velocity at each energy in bins of 0.005 meV, on up to eight randomly shifted k-meshes.", "BoltzTraP2 interpolated the bands from 759 k-points that symmetry leaves distinct, and misses further points near the edges by about 1 meV. The crystal's lattice planes lie up to 8.8 Å apart, so each k-point near a band edge was put on a line of 12 across the zone, at right angles to those planes. As a check, the sums were repeated with lines of half as many, and with a Fourier series that is smoother from one line to the next, each time with other random shifts. That changes the given tables of Seebeck coefficients and conductivities by 2% or less, with a coefficient's size taken as at least 86 μV/K and at most 500.", "The undoped values hang on the gap, and the coefficient above all on the assumption that electrons and holes have the same relaxation time. At 600 and 900 K the two sets disagree even in its sign, so the bands alone don't settle it. At 600 K they hold only for a perfect crystal, since a real one's defects can outnumber so few carriers. At 300 K so few carriers cross the gap that they aren't given.", "The values without an axis are for grains of all orientations side by side. In so low a symmetry the axes are the conductivity's principal ones, which are found anew at each doping and temperature. It can conduct under 5% as well along the third as it does at best, so the coefficient there is of little use, and a few carriers of the other sign can set it.", "The highest power factor is sought among the dopings of 10¹⁷ to 10²¹ per cm³ that give the coefficient the carriers' own sign, and leave the Fermi level within 0.5 eV of the gap. At 900 K it is still rising at one of those limits. At 300 K its coefficient is under 100 μV/K in size, so the carriers' own conduction of heat would leave a poor thermoelectric.", "The remaining notes are on the crystal's structure and ground state.", "At its size, the gap in r²SCAN+rVV10 is typically 20 to 40% too narrow, by our tests, and can be under half the real one."]}, "run_times": {"this_property": ["r²SCAN single point, 2 runs (8 atoms): 9 s (72 k-points) and 16 s (252 k-points) on 4 vCPUs (AMD EPYC).", "r²SCAN single point with band energies (8 atoms, 150 k-points, bands at 244 k-points): 11 s on 16 vCPUs (AMD EPYC).", "r²SCAN single point with band energies (8 atoms, 150 k-points, bands at 22 k-points): 13 s on 4 vCPUs (AMD EPYC).", "r²SCAN+SOC single point with band energies, 3 runs (8 atoms, 120 k-points): from 20 s (bands at 76 k-points) to 30 s (bands at 252 k-points) on 16 vCPUs (AMD EPYC), summing to 71 s.", "r²SCAN+SOC single point with band energies, 2 runs (8 atoms, 120 k-points, bands at 161 k-points): 90 s to 4.5 min each on 4 vCPUs (Intel Xeon).", "BoltzTraP2, band interpolation and Boltzmann transport, 3 runs (8 atoms, 20 bands): from 21 s (759 irreducible k-points) to 25 s (591 irreducible k-points) on 4 vCPUs (AMD EPYC), summing to 68 s.", "BoltzTraP2, band interpolation and search for valleys (8 atoms, 20 bands, 443 irreducible k-points): 5 s on 4 vCPUs (Intel Xeon).", "Together these used 53 vCPU-minutes."]}}